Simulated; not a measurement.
{"formula": "CuZn2InS4", "space_group": "I-42m", "property": "point defect", "of": {"defect": "Mg on In's site"}, "method": {"name": "HSE06 supercell at one k-point, with the atoms held where r²SCAN left them after a search in PBEsol, and corrected for its size", "program": "VASP 6.6.1, with our DFT code for the band gap and the permittivities, our DFT code for the step to the valence-band top, and pydefect 0.10.1 for the correction", "known_error": "Only two deep acceptors' levels were checked, which were 0.06 and 0.13 eV deeper than measured; it binds localised holes less deeply than our study in r²SCAN, by up to 2 eV in the widest gaps. Any check of this hybrid's levels against measurement, here or in the notes, used r²SCAN's step from the supercell's highest filled level to the valence-band top. None was repeated with the hybrid's own step, which is used here. That step is calculated in our DFT code, and is taken to be the same in VASP."}, "notes": ["Charges from +1 to −1 were calculated, in a supercell of 48 atoms whose images lie 10.2 Å apart. There, at one mean-value k-point, away from Γ, VASP relaxed seven defect structures with PBEsol, and then, with r²SCAN, the best at each charge that the defect held. A relaxation stops, often at its first step in the second functional, once it is predicted to gain under 4 meV more in the first or 8 meV in the second, and that gain is counted. One that runs out of steps may have up to 50 meV left. The size correction (after Kumagai and Oba) uses a static permittivity of 9.5 to 9.8 by axis.", "Only the nearest neighbours are listed, so longer bonds may be left out.", "The remaining notes are on the crystal's structure and ground state.", "r²SCAN puts Cu's and Ag's filled d levels too high, so such a compound's gap is typically 0.6 to 1.1 eV too narrow, and can close."], "caution": "Some of these results are doubtful; see the notes after them.", "structure": {"cell": {"a": 5.454, "c": 10.958}, "sites": [["Cu", "2a", 0, 0, 0], ["Zn", "4d", 0, 0.5, 0.25], ["In", "2b", 0, 0, 0.5], ["S", "8i", 0.2362, 0.2362, 0.1286]], "relaxed_in": "r²SCAN", "starting_structure": "a calculated one from the Materials Project"}, "values": {"host_band_gap_eV": 2.04, "stable_charges": [0, -1], "further_charges_may_be_stable": true, "transition_levels": [{"charges": "0/-1", "above_valence_band_eV": null, "below_conduction_band_eV": null}]}, "ground_state": {"method": "r²SCAN", "program": "our DFT code", "energy_above_hull_meV_per_atom": 5, "magnetic_order": "none"}, "notes_on_the_results": {"notes": ["VASP then ran HSE06 on two of the defect's structures and on the perfect cell, with the atoms held. Those are the states that were stable in r²SCAN or might become so, and the hybrid hasn't tested any other charge. The valence-band top is the perfect cell's highest level, moved by HSE06's own step from its k-point to the true top, and the gap of 2.0 eV is HSE06's by our DFT code. The step from the perfect cell's highest filled level to the valence-band top is 0.26 eV, by two HSE06 runs in our DFT code on r²SCAN's structures: the perfect supercell at its one k-point, and the crystal's own cell on a k-mesh. Having only one k-point shifts that level, usually downwards through the exact exchange, and counting the step from it cancels that error.", "As the Fermi level rises through the gap, the defect's charge goes from 0 to −1. (0/−1) isn't settled: at a charge of 0, the study in r²SCAN, with self-interaction taken out, traps its hole, and the hybrid binds it less than that study does, and by under 0.6 eV if at all, on a structure from that study. It isn't known whether the defect can turn positive.", "Counting from the valence-band top, the study from r²SCAN's energies, in the same gap, has (0/−1) at 0.36 eV. That study's energy at a charge of 0 isn't plain r²SCAN's, whose self-interaction tends to spread a carrier. The trapped hole's energy is taken from its orbital, as calculated in the same structure without that carrier.", "At a charge of −1, it has 4 S at 2.43 Å, where In had 4 S at 2.48 Å.", "With self-interaction taken out, the study in r²SCAN traps a hole 0.36 eV from the valence-band top, at a charge of 0. Methods can differ by half an eV or more on such a carrier, even on one structure.", "These further numbers aren't settled. A state at a charge of 0 isn't counted, since a carrier is bound less than in r²SCAN with its self-interaction taken out. If it is counted, then by HSE06's own states, at 0 and −1, (0/−1) lies 0.19 eV above the valence-band top. The energy of so spread a hole depends on the cell. At its one k-point, the perfect crystal's highest filled level lies 0.26 eV below the valence-band top, and the hole gains up to 0.13 eV by exchange with itself.", "No starting structure put a second hole into the first one's distortion, so a state with two may lie lower than any here, which would deepen its level or add one."]}, "run_times": {"this_property": ["Our DFT code, r²SCAN single point (8 atoms, 75 k-points): 5 s on 4 vCPUs (Intel Xeon 6975P-C).", "Our DFT code, HSE06 single point (8 atoms, 5×5×5 k-mesh): 33 s on 16 vCPUs (AMD EPYC).", "Our DFT code, r²SCAN single point with band energies (8 atoms, 147 k-points, bands at 4 k-points): 5 s on 4 vCPUs (Intel Xeon 6975P-C).", "Our DFT code, r²SCAN DFPT Γ-point phonons, permittivity and Born charges with their ground state (8 atoms, 147 k-points, further k-points of its own for the field's response): 79 s on 4 vCPUs (Intel Xeon 6975P-C).", "pydefect, finite-size charge corrections, 10 runs: 2 to 3 s each on 4 vCPUs (AMD EPYC), summing to 22 s.", "Our DFT code, HSE06 single point of the perfect supercell for the step to the valence-band top (48 atoms, 1 k-point): 30 s on 16 vCPUs (Intel Xeon).", "Our DFT code, HSE06 single point with band edges for the step to the valence-band top (8 atoms, 125 k-points): 21 s on 16 vCPUs (Intel Xeon).", "Its runs, timed or not, include those on the perfect crystal, and the semilocal search for the defect's structures."]}}